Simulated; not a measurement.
{"formula": "AgCrTiS4", "space_group": "I2_12_12_1", "property": "effective masses", "method": {"name": "r²SCAN without spin–orbit coupling or phonons, as the bare bands' conductivity masses, averaged over each edge's carriers at 300 K", "program": "The DFT code and BoltzTraP2 26.3.1", "known_error": "We have no test on magnets, whose masses depend strongly on the functional."}, "notes": ["A carrier's mass is the harmonic mean over directions.", "The distance to the next band is the least at one k-point, among the states within 0.1 eV of the edge.", "The moments are held in their order, which a real crystal may have lost at 300 K. Another order, even of nearly the same energy, can halve or double a heavy mass.", "The remaining notes are on the crystal's structure and ground state.", "r²SCAN can choose the wrong magnetic order, or give one to a crystal that really has none."], "caution": "Some of these results are doubtful; see the notes after them.", "values": {"electron_mass_mₑ": 0.55, "electron_masses_by_direction_mₑ": {"along a": 0.36, "along b": 0.45, "along c": 1.9}, "electron_density_of_states_mass_mₑ": 0.53, "effective_density_of_conduction_states_at_300_K_per_cm3": 9.7e+18, "distance_to_the_next_conduction_band_of_its_spin_eV": 0.07, "hole_mass_mₑ": 0.43, "hole_masses_by_direction_mₑ": {"along a": 0.22, "along c": 0.51, "along b": 1.6}, "hole_density_of_states_mass_mₑ": 0.54, "effective_density_of_valence_states_at_300_K_per_cm3": 9.9e+18, "distance_to_the_next_valence_band_of_its_spin_eV": 0.08}, "structure": {"cell": {"a": 7.219, "b": 7.323, "c": 10.188}, "sites": [["Ag", "4c", 0, 0.25, 0.1273], ["Cr", "4a", 0.4984, 0, 0.25], ["Ti", "4b", 0.25, 0.766, 0], ["S", "8d", 0.003, 0.4764, 0.5114], ["S", "8d", 0.2201, 0.2516, 0.7376]], "relaxed_in": "r²SCAN", "starting_structure": "a calculated one from the Materials Project"}, "ground_state": {"method": "r²SCAN", "program": "dft", "energy_above_hull_meV_per_atom": 4, "magnetic_order": "antiferromagnetic"}, "notes_on_the_results": {"notes": ["The gap of these bands, 0.18 eV, is well under HSE06's, 0.68, but HSE06 can overstate the gaps of such compounds, so either may be the nearer.", "The real crystal may be a metal, without these band edges.", "The magnetic cell is twice as large as the crystal's primitive cell. That folds the bands, so the next band can be the same one, brought from another wavevector.", "The remaining notes are on the crystal's structure and ground state.", "The crystal's relaxation began in space group C2 with 14 atoms in the primitive cell, and ended within 0.03 Å of the higher symmetry of space group I2_12_12_1.", "Calculated moments can open a gap as narrow as this crystal's in one that is really a metal, as r²SCAN's do in TaSe₂, though a real gap may also be wider."]}, "run_times": {"this_property": ["r²SCAN single point with band energies, 6 runs (28 atoms, 72 k-points, spin-polarised): from 57 s (bands at 33 k-points) to 5.7 min (bands at 320 k-points) on 16 vCPUs (AMD EPYC), summing to 23 min.", "BoltzTraP2, band interpolation and Boltzmann transport (28 atoms, 14 bands, 636 irreducible k-points): 15 s on 4 vCPUs (Intel Xeon).", "Together these used 6.1 vCPU-hours."]}}